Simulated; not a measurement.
{"formula": "Sr2Pd3CuAl4", "space_group": "P-4m2", "property": "plasma frequency and Fermi velocity", "method": {"name": "r²SCAN", "program": "The DFT code and BoltzTraP2 26.3.1", "known_error": "In our tests on 28 metals, its plasma frequencies missed the measured ones by 13% in the median and were mostly too high, most of all in the magnets Fe and FeSn, at 1.7 and 2.6 times the measured."}, "notes": ["BoltzTraP2 interpolated the bands from 252 irreducible k-points. The sums over the Fermi surface are at 300 K, without spin–orbit coupling. The plasma frequency is Drude's, unscreened. All electrons are taken to have one mean free path λ, which isn't calculated. Correlations that make electrons heavier are left out."], "structure": {"cell": {"a": 4.437, "c": 10.104}, "sites": [["Sr", "2g", 0, 0.5, 0.2425], ["Pd", "1a", 0, 0, 0], ["Pd", "2g", 0, 0.5, 0.6291], ["Cu", "1b", 0.5, 0.5, 0], ["Al", "1c", 0.5, 0.5, 0.5], ["Al", "1d", 0, 0, 0.5], ["Al", "2g", 0, 0.5, 0.8854]], "relaxed_in": "r²SCAN", "starting_structure": "a calculated one from the Alexandria database"}, "values": {"plasma_frequency_eV": 4.95, "rms_fermi_velocity_1e5_m_per_s": 6.04, "resistivity_times_mean_free_path_1e-16_ohm_m2": 12.8, "lowest_plasma_frequency_eV": 3.96, "highest_plasma_frequency_eV": 5.38, "resistivity_times_mean_free_path_along_best_axis_1e-16_ohm_m2": 10.4, "resistivity_times_mean_free_path_along_worst_axis_1e-16_ohm_m2": 23.0}, "ground_state": {"method": "r²SCAN", "program": "dft", "energy_above_hull_meV_per_atom": 42, "magnetic_order": "none"}, "notes_on_the_results": {"notes": ["The plasma frequency is 5.38 eV in the ab plane and 3.96 along c, with a root mean square of 4.95. On their own k-mesh, these sums have 0.51 states per eV and atom at the Fermi level.", "The resistivity times λ is 10.4 × 10⁻¹⁶ Ω m² in the ab plane and 23.0 along c, with a harmonic mean of 12.8."]}, "run_times": {"this_property": ["r²SCAN single point with band energies (10 atoms, 256 k-points, bands at 50 k-points): 30 s on 4 vCPUs (AMD EPYC).", "r²SCAN single point with band energies, 4 runs (10 atoms, 256 k-points): from 13 s (bands at 115 k-points) to 19 s (bands at 320 k-points) on 16 vCPUs (AMD EPYC), summing to 63 s.", "BoltzTraP2, band interpolation and Boltzmann transport, 3 runs (10 atoms, 8 bands): from 7 s (252 irreducible k-points) to 10 s (50 irreducible k-points) on 4 vCPUs (AMD EPYC), summing to 26 s.", "Together these used 21 vCPU-minutes."]}}